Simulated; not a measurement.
{"formula": "Ba3CaMo2O9", "space_group": "C2", "property": "electronic permittivity and Born charges", "method": {"name": "HSE06 perturbation theory, with the ions held, on the structure from r²SCAN+U (U = 2.7 eV on Mo), in its magnetic order", "program": "dft", "known_error": "In our tests of HSE06 on 15 magnetic insulators, beside four in which it gave no value or didn't finish, the electronic permittivity was typically 6% from the measured one, and no crystal's mean error was much over 10%, except in two compounds of Eu, whose values were 20 and 51% too high, but no tested crystal had a moment on a 4d or 5d metal."}, "notes": ["The indices and the reflectance, at normal incidence, hold well below the gap and above the vibrations, and the polarisability is by Clausius and Mossotti's relation. A single permittivity is a mean over directions, and the single index and the reflectance follow from the mean electronic permittivity. The principal indices are listed lowest first, and the birefringence is their spread.", "Tensors have x along a and y in the plane of a and b, and a Born tensor is that of the atom at its site's listed position, with a row for each direction of the field. An element's sites are numbered in the structure's order.", "The structure's stability wasn't tested in HSE06.", "The remaining notes are on the crystal's structure and ground state.", "The gap in r²SCAN+U may be too narrow, but a U on Mo or W can also open a gap in a crystal that is really a metal.", "r²SCAN+U can choose the wrong magnetic order, or give one to a crystal that really has none.", "A U can give moments to a compound with one d electron that really has none, as it does the metal SrVO₃, and VO₂, whose ions really pair.", "With a U, an order of the d orbitals can distort a crystal far more than it really does."], "caution": "Some of these results are doubtful; see the notes after them.", "values": {"electronic_permittivity": 4.99, "refractive_index": 2.23, "principal_refractive_indices": [2.203, 2.228, 2.273], "birefringence": 0.07, "reflectance_below_the_gap": 0.146, "electronic_polarisability_Å3_per_formula_unit": 29.6, "electronic_permittivity_tensor": [[5.13, 0, -0.1], [0, 4.96, 0], [-0.1, 0, 4.89]], "born_charges_e": [{"site": "Ba1", "mean": 2.71, "tensor": [[3.05, 0, -0.04], [0, 3.21, 0], [0.04, 0, 1.86]]}, {"site": "Ba2", "mean": 2.8, "tensor": [[2.57, 0.09, 0.09], [0.05, 2.64, -0.11], [0.04, 0.08, 3.21]]}, {"site": "Ca", "mean": 3.3, "tensor": [[3.13, 0, 0.04], [0, 3.14, 0], [-0.02, 0, 3.64]]}, {"site": "Mo", "mean": 6.18, "tensor": [[6.36, -0.54, 0.04], [-0.56, 6.34, -1.11], [-0.09, -0.85, 5.85]]}, {"site": "O1", "mean": -2.68, "tensor": [[-4.15, 0, 1.7], [0, -1.6, 0], [1.22, 0, -2.3]]}, {"site": "O2", "mean": -2.58, "tensor": [[-2.15, -0.67, -0.62], [-0.61, -2.93, -0.91], [-0.6, -0.98, -2.65]]}, {"site": "O3", "mean": -2.76, "tensor": [[-2.26, 0.63, -0.43], [0.78, -3.32, 1.14], [-0.55, 1.14, -2.7]]}, {"site": "O4", "mean": -2.66, "tensor": [[-3.28, -0.09, 1.0], [0.07, -1.92, -0.18], [1.2, -0.06, -2.78]]}, {"site": "O5", "mean": -2.65, "tensor": [[-2.26, 1.03, -0.93], [0.91, -3.17, 1.39], [-0.62, 1.07, -2.53]]}]}, "structure": {"cell": {"a": 10.27, "b": 5.846, "c": 7.241, "beta": 90.74}, "sites": [["Ba", "2a", 0, 0, 0], ["Ba", "4c", 0.1671, 0.4936, 0.3319], ["Ca", "2b", 0, 0.996, 0.5], ["Mo", "4c", 0.1653, 0.4944, 0.8327], ["O", "2a", 0, 0.5008, 0], ["O", "4c", 0.0874, 0.263, 0.6848], ["O", "4c", 0.0919, 0.7333, 0.6954], ["O", "4c", 0.1796, 0.9895, 0.3193], ["O", "4c", 0.2452, 0.2808, 0.0043]], "relaxed_in": "r²SCAN+U (U = 2.7 eV on Mo)", "starting_structure": "a calculated one from the Alexandria database"}, "ground_state": {"method": "r²SCAN+U", "program": "dft", "energy_above_hull_meV_per_atom": 10, "magnetic_order": "antiferromagnetic"}, "notes_on_the_results": {"notes": ["Where the gap without exact exchange is narrow or closed, as it is here, HSE06's electronic permittivity can be far off.", "The remaining notes are on the crystal's structure and ground state.", "The crystal's relaxation began in space group P-3m1 with 15 atoms in the primitive cell, and didn't keep that symmetry."]}, "run_times": {"this_property": ["HSE06 single point (30 atoms, 18 k-points, spin-polarised): 11 min on 16 vCPUs (Intel Xeon).", "HSE06 DFPT permittivity and Born charges with their ground state (30 atoms, 18 k-points, further k-points of its own for the field's response, spin-polarised): 17 min on 32 vCPUs (Intel Xeon).", "Together these used 12 vCPU-hours."]}}